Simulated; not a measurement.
{"formula": "C17H9Cl2NO3Pb", "space_group": "P-1", "property": "surface energy and band edges", "of": {"face": "(1 0 0)", "termination": "H, with Cl at 0.28 Å beneath it as cut"}, "method": {"name": "r²SCAN+rVV10 on a slab, with HSE06 for the band edges that are marked so", "program": "dft", "known_error": "In our tests on ten faces, ionisation energies were on average 0.4 eV off in HSE06 and 0.8 in r²SCAN, and up to 1.1 and 1.7 too low (MgO), and seven faces' affinities 0.3 and 0.4 eV off on average, and up to 0.9 and 1.2; the surface energy is untested."}, "notes": ["Layers, chains or molecules can stay where they began, with forces under the limit, so the outer atoms' moves are unsure.", "The cut breaks 1.8 Pb–Cl (2.92 Å) bonds per nm², besides 1.8 H–Cl (2.70 Å) contacts, for the two new faces together.", "The slab is bare and stoichiometric. A learned potential (PET-OMat) chose its cut, and r²SCAN+rVV10 relaxed it from the crystal's own positions, with its middle held. A reconstruction may have been missed."], "caution": "The crystal's structure or ground state is in some doubt; see the notes after the results.", "structure": {"cell": {"a": 7.074, "b": 10.049, "c": 11.216, "alpha": 102.84, "beta": 102.18, "gamma": 99.56}, "sites": [["N", "2i", 0.2392, 0.3054, 0.1707], ["H", "2i", 0.036, 0.9217, 0.6254], ["H", "2i", 0.1442, 0.7814, 0.2194], ["H", "2i", 0.1736, 0.5789, 0.0543], ["H", "2i", 0.203, 0.3301, -0.009], ["H", "2i", 0.2575, 0.6203, 0.7247], ["H", "2i", 0.3249, 0.4749, 0.8657], ["H", "2i", 0.302, 0.9764, 0.6584], ["H", "2i", 0.3562, 0.1459, 0.5562], ["H", "2i", 0.3699, 0.2336, 0.7869], ["Pb", "2i", 0.3143, 0.0647, 0.1029], ["C", "2i", 0.1684, 0.7193, 0.2864], ["C", "2i", 0.1732, 0.7682, 0.4102], ["C", "2i", 0.1691, 0.8992, 0.5988], ["C", "2i", 0.188, 0.5181, 0.123], ["C", "2i", 0.1909, 0.5797, 0.2482], ["C", "2i", 0.2088, 0.3816, 0.088], ["C", "2i", 0.1998, 0.6875, 0.4985], ["C", "2i", 0.2208, 0.4981, 0.3371], ["C", "2i", 0.2282, 0.5526, 0.4677], ["C", "2i", 0.2482, 0.362, 0.2922], ["C", "2i", 0.2646, 0.4681, 0.556], ["C", "2i", 0.2762, 0.5165, 0.6854], ["C", "2i", 0.2957, 0.3322, 0.5118], ["C", "2i", 0.2973, 0.2769, 0.3806], ["C", "2i", 0.3137, 0.4323, 0.7661], ["C", "2i", 0.3321, 0.2485, 0.5951], ["C", "2i", 0.3399, 0.2971, 0.7216], ["O", "2i", 0.1518, 0.8954, 0.4688], ["O", "2i", 0.191, 0.7631, 0.6115], ["O", "2i", 0.3422, 0.1629, 0.3445], ["Cl", "2i", 0.0777, 0.0515, 0.8713], ["Cl", "2i", 0.3844, 0.7798, 0.9749]], "relaxed_in": "r²SCAN+rVV10", "starting_structure": "a measured one from the Crystallography Open Database", "slab": {"atoms": 198, "thickness_A": 20.2, "surface_cell": {"a": 10.05, "b": 11.22, "gamma": 102.8}}}, "values": {"surface_energy_J_per_m2": 0.17, "ionisation_energy_eV": 6.24, "electron_affinity_eV": 4.5, "ionisation_energy_hse06_eV": 6.54, "electron_affinity_hse06_eV": 4.27, "gap_at_face_eV": 1.74, "tensile_surface_stress_averaged_over_directions_N_per_m": 0.1, "outer_atoms_move_out_from_slab_middle_A": {"H": -0.33}}, "ground_state": {"method": "r²SCAN+rVV10", "program": "dft", "energy_above_hull_meV_per_atom": 242, "magnetic_order": "none"}, "notes_on_the_results": {"notes": ["The values leave out spin–orbit coupling, which takes the crystal's gap from 1.74 to 1.74 eV, and can move both band edges.", "Another cut of this face gives 0.19 J/m².", "The remaining notes are on the crystal's structure and ground state.", "Its volume ends 5% smaller than in the measured structure from which it began. The calculation leaves out thermal and zero-point expansion.", "Spin–orbit coupling narrows the gap in r²SCAN+rVV10 little, if at all. In our tests on such compounds of Pb, Bi or Po, that gap was typically 20 to 30% narrower than HSE06's, which may itself be too wide."]}, "run_times": {"this_property": ["The learned potential PET-OMat, first guess at the structure, which DFT may not use (66 atoms): 60 s on 4 vCPUs (AMD EPYC).", "The learned potential PET-OMat, screening and relaxations of candidate slabs, 6 runs: from 10 s (at most 128 atoms) to 24 min (at most 200 atoms, 11 faces) on 16 vCPUs (AMD EPYC), summing to 46 min.", "r²SCAN+rVV10 relaxation in a fixed cell, 10 runs (4 k-points, cell with vacuum): from 86 s (132 atoms, 9 steps) to 5.2 min (198 atoms, 22 steps) on 16 vCPUs (AMD EPYC), summing to 26 min.", "r²SCAN+rVV10 single point, 17 runs: from 14 s (66 atoms, 16 k-points) to 61 s (198 atoms, 4 k-points, cell with vacuum) on 16 vCPUs (AMD EPYC), summing to 9.8 min.", "r²SCAN+rVV10 single point with band energies, 7 runs: from 11 s (66 atoms, 12 k-points, bands at 1 k-point) to 2.0 min (198 atoms, 4 k-points, bands at 14 k-points, cell with vacuum) on 16 vCPUs (AMD EPYC), summing to 9.3 min.", "HSE06 single point with band energies (66 atoms, 12 k-points, bands at 2 k-points): 32 s on 32 vCPUs (AMD EPYC).", "HSE06 single point, 4 runs (132 atoms, cell with vacuum): from 2.2 min (2 k-points) to 3.1 min (4 k-points) on 16 vCPUs (AMD EPYC), summing to 11 min.", "Together these used 28 vCPU-hours.", "These runs were for 5 cuts of its faces together."]}}